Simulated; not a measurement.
{"film": "hydrogenated amorphous silicon carbonitride (SiCN:H) with 39% H", "guest": "Co", "charge": "0", "method": "Plane-wave PAW DFT in our DFT code, at Γ, in fixed periodic cells with one added atom of the guest. Many starts were proposed by a learned potential, and r²SCAN found every structure here, with a cutoff of 330 eV, coarse grids and a held total spin. Energies are single points at those structures, with a free spin and the program's search for lower electronic states, in r²SCAN, r²SCAN+rVV10 and PBEsol at 570 eV, and in HSE06 and DD-PBE0 at 510 eV. (The cutoffs are smooth, and the program's warnings quote their upper ends, 10% higher.) Another method may prefer another site, spin or path than r²SCAN's. DD-PBE0 is PBE0 with 1/ε∞ of exact exchange, here 0.3. A full shell with a wide gap was tested for a magnetic state only in r²SCAN. There is no spin–orbit coupling, and no thermal or zero-point term. A cell's highest filled and lowest empty Kohn–Sham levels are given where they lie at the guest, shifted for its images, which can put them outside the gap.", "cells": "The film is modelled by 5 periodic cells, with no surface, which were chosen from 12 for a low energy and a wide gap. Each was built from chosen groups, with no dangling bond, by Wooten, Winer and Weaire's bond switching on our own rough springs, at a chosen 1.9 g/cm³, so its chemistry is assumed, and a deposited film has more defects. The learned potential PET-MAD-S 1.6 then relaxed each, with or without a brief anneal, and kept whichever of 50 or more local disturbances lowered it, and r²SCAN+rVV10 relaxed it to zero stress. This record uses 4 of them.", "check_against_measurements": "This film and charge haven't been checked. In the method's main check, which it missed, singly charged ions' barriers in SiO₂ and As₂Se₃ were about a quarter too low. Six looser comparisons were from 56% too low to 31% too high, and four disputed or doubtful measurements were missed by factors of 2 to 9.", "known_errors": "Cells' barriers scatter by a median 21% of their mean. A missed chain leaves a barrier too high, and a missed site too low. Searched twice as hard from another seed, 11 barriers under 2.8 eV moved by a mean of 7% (37% at worst). Higher ones are usually too high: 11 moved by a mean of 12% (39% at worst), mostly downwards. The RPA, at r²SCAN's structures, differed from 113 full shells' barriers by a mean of 4%, and VASP's r²SCAN from 14 barriers by 1%. In cells four times as large, 9 barriers at charge +1 moved by a mean of 1.4%, and 3 other saddles weren't found again. Real films have rarer and deeper traps, and other defects, than a few small cells do.", "film_alone": {"atoms_in_a_cell": {"Si": 36, "N": 22, "C": 28, "H": 54}, "density_g_per_cm3": 1.89, "r²SCAN_permittivity_at_Γ_as_a_median_of_three_cells": {"static": 4.92, "optical": 3.31}, "gap_at_Γ_eV": {"r²SCAN": 4.04, "r²SCAN+rVV10": 3.95, "PBEsol": 3.52, "HSE06": 4.76, "DD-PBE0": 5.89}}, "definitions": "A cell's barrier is the highest top on the lowest chain of hops found that takes the guest from its lowest site to a site at least 10 Å away, and counts from the lowest site. The search, in r²SCAN, pulled the guest from the low sites in many directions, ran elastic bands between some of them, converged the saddles that mattered, and relaxed to both sides of each. The other methods were run only at the first site and r²SCAN's one or two highest tops, so they can miss their own highest. It's that atom's own barrier, with no field and no other defect. The charge is the whole cell's, and the barrier has no correction for its images. The film's strain energy is that of its atoms as they stand, with the guest taken away, over the untouched film. Its lasting change compares the last site with the first, each emptied and relaxed. Two of the film's atoms count as bonded up to 0.33 Å over their covalent radii's sum, unless both are Si, Ge, B or P and they share two or more N, O or C neighbours. A bond is listed as broken or made only if their distance also changes by over 0.5 Å, and a metal's contacts with metals, Si or Ge aren't listed.", "this_charge's_mean_energy_over_the_stablest_at_mid-gap_eV": {"r²SCAN": 0.0, "HSE06": 0.02}, "mean_barrier_eV": {"r²SCAN": 1.88, "r²SCAN+rVV10": 1.88, "PBEsol": 1.72, "HSE06": 1.97, "DD-PBE0": 2.04}, "methods_spread_percent_of_r²SCAN's": 17, "methods_agree_on_the_cells'_order": true, "rates": {"about": "log₁₀ of the rate a second of such a move, from each method's mean barrier, with an assumed prefactor of 10¹³ a second, no field, and the film and the charge unchanged. An error of 0.2 eV is 1.5 powers of ten at 400 °C.", "100 °C": {"r²SCAN": -12.4, "r²SCAN+rVV10": -12.4, "PBEsol": -10.2, "HSE06": -13.6, "DD-PBE0": -14.6, "r²SCAN's_slowest_and_fastest_cells": [-18.7, -7.7]}, "400 °C": {"r²SCAN": -1.1, "r²SCAN+rVV10": -1.1, "PBEsol": 0.1, "HSE06": -1.7, "DD-PBE0": -2.3, "r²SCAN's_slowest_and_fastest_cells": [-4.6, 1.5]}}, "by_cell": {"cell 1": {"search": "133 pulls and 10 bands met 89 sites and 12 converged saddles, in 7,467 force calls, of which the last 4,418 gained little or nothing.", "barrier_eV": {"r²SCAN": 1.82, "r²SCAN+rVV10": 1.83, "PBEsol": 2.0, "HSE06": 2.08, "DD-PBE0": 2.12}, "r²SCAN": {"lowest_site": {"film's_bonds_changed": {"broken": {"Si–C": 1}}, "neighbours_Å": "H 1.71, H 1.98, C 2.07, Si 2.20, N 2.50, N 2.51", "guest's_Bader_charge_e": 0.26, "cell's_moment_μB": 1.0, "guest's_Hirshfeld_moment_μB": 1.14, "highest_filled_level": {"over_the_film's_valence_edge_eV": 1.05, "share_on_the_guest": 0.73}, "lowest_empty_level": {"over_the_film's_valence_edge_eV": 3.43, "share_on_the_guest": 0.28}, "film's_strain_energy_eV": 2.25, "atoms_within_3.6_Å_of_the_guest_xyz": "H 0.20 1.68 -0.21; H 0.20 0.12 1.96; C -2.06 0.11 0.05; Si -0.61 -2.10 0.15; Si -1.35 1.81 0.21; N 2.41 -0.30 -0.55; N 0.61 -0.79 -2.30; H 2.26 0.47 -1.20; Si 1.78 -1.71 -1.35; Si -0.86 0.84 2.83; C 0.99 -3.00 -0.28; N -1.32 2.22 1.89; Si -0.80 -1.72 -2.74; H 2.56 -0.35 2.15; Si -3.07 -0.24 -1.47; N -1.23 -2.76 1.60; C -1.38 -2.94 -1.45; H 2.57 1.95 1.54"}, "highest_top": {"distance_from_the_lowest_site_Å": 8.0, "film's_bonds_changed_since_then": {"broken": {"Si–H": 1}, "made": {"Si–C": 1}}, "neighbours_Å": "H 1.49, Si 2.22, N 2.45, Si 2.54", "guest's_Bader_charge_e": 0.18, "cell's_moment_μB": 1.0, "guest's_Hirshfeld_moment_μB": 1.27, "highest_filled_level": {"over_the_film's_valence_edge_eV": 1.1, "share_on_the_guest": 0.87}, "lowest_empty_level": {"over_the_film's_valence_edge_eV": 2.85, "share_on_the_guest": 0.31}, "film's_strain_energy_eV": 3.61, "atoms_within_3.6_Å_of_the_guest_xyz": "H 0.70 -0.90 0.96; Si 0.83 1.87 0.85; N -2.32 0.48 0.64; Si -1.75 1.79 -0.43; H -2.75 -0.31 0.18; C -0.82 1.68 -2.13; N -0.73 2.70 0.70; H 0.44 -0.59 2.95; C 1.67 2.52 -0.73; H 2.64 -0.85 -1.56; H 1.37 -0.66 -3.07"}, "hops": [{"top_eV": 1.49, "top_is": "the highest point of a pull or a band, as no saddle converged", "neighbours_at_the_top_Å": "H 1.59, H 1.60, H 1.86, Si 2.12, N 2.15, Si 2.36", "next_site_eV": 0.78, "neighbours_there_Å": "H 1.49, H 1.70, H 1.73, H 2.01, Si 2.27", "guest_moves_Å": 3.8, "film's_largest_move_Å": 1.2}, {"top_eV": 1.05, "neighbours_at_the_top_Å": "H 1.54, H 1.58, H 1.66, H 2.01", "next_site_eV": 0.85, "neighbours_there_Å": "H 1.49, H 1.72, H 1.73, H 2.15, Si 2.23", "guest_moves_Å": 0.6, "film's_largest_move_Å": 1.2}, {"top_eV": 1.62, "neighbours_at_the_top_Å": "H 1.48, H 1.92, Si 2.19", "next_site_eV": 1.34, "neighbours_there_Å": "H 1.49, N 2.13, H 2.16, Si 2.19", "guest_moves_Å": 2.2, "film's_largest_move_Å": 1.4, "lesser_sites_passed": 1}, {"top_eV": 1.71, "neighbours_at_the_top_Å": "H 2.00, N 2.03", "next_site_eV": 0.67, "neighbours_there_Å": "H 1.56, N 1.93, N 2.16, Si 2.27", "guest_moves_Å": 2.7, "film's_largest_move_Å": 1.3}, {"top_eV": 1.82, "neighbours_at_the_top_Å": "H 1.49, Si 2.22, N 2.45, Si 2.54", "next_site_eV": 0.66, "neighbours_there_Å": "H 1.78, C 1.96, Si 2.17, C 2.18", "guest_moves_Å": 2.0, "film's_largest_move_Å": 1.1, "lesser_sites_passed": 2}, {"top_eV": 1.78, "top_is": "the highest point of a pull or a band, as no saddle converged", "neighbours_at_the_top_Å": "N 1.86, C 1.97, Si 2.11, Si 2.24, C 2.36", "next_site_eV": 1.12, "neighbours_there_Å": "N 1.84, C 1.92, Si 2.11, Si 2.25, C 2.44", "guest_moves_Å": 2.8, "film's_largest_move_Å": 1.2}], "film's_bonds_changed_at_the_end": {"broken": {"Si–C": 1, "Si–N": 1}, "made": {"Si–C": 1}}, "lasting_change_in_the_film_eV": 0.0}}, "cell 2": {"search": "7 paths that a learned potential proposed, 192 pulls (19 of them drawing together atoms of the film that had lost a bond) and 10 bands met 113 sites and 28 converged saddles, in 8,776 force calls, of which the last 3,572 gained little or nothing.", "barrier_eV": {"r²SCAN": 1.53, "r²SCAN+rVV10": 1.54, "PBEsol": 1.22, "HSE06": 1.58, "DD-PBE0": 1.62}, "r²SCAN": {"lowest_site": {"film's_bonds_changed": {"broken": {"Si–H": 1}}, "neighbours_Å": "H 1.51, N 1.93, Si 2.24, Si 2.43", "guest's_Bader_charge_e": 0.27, "cell's_moment_μB": 1.0, "guest's_Hirshfeld_moment_μB": 1.15, "highest_filled_level": {"over_the_film's_valence_edge_eV": 0.8, "share_on_the_guest": 0.82}, "lowest_empty_level": {"over_the_film's_valence_edge_eV": 3.07, "share_on_the_guest": 0.8}, "film's_strain_energy_eV": 3.51, "atoms_within_3.6_Å_of_the_guest_xyz": "H 0.22 -1.48 -0.17; N 0.11 1.88 0.42; Si -1.62 -0.82 1.31; Si -1.09 1.92 -1.02; H -0.33 2.16 1.29; N 1.81 1.33 -1.46; H -0.80 0.02 -2.67; H -2.22 -0.23 -1.68; C -1.64 0.53 -2.20; H 2.65 -1.07 -0.19; H 1.60 -0.66 2.29; Si 1.83 2.24 0.08; H 2.69 0.86 -1.66; C -2.30 -2.41 0.49; H 0.08 0.94 3.23; H -2.58 -2.18 -0.54; H -1.44 -3.08 0.44; N -3.04 0.29 1.66; C -1.09 -1.46 3.05; H -0.25 -2.14 2.85"}, "highest_top": {"distance_from_the_lowest_site_Å": 5.4, "film's_bonds_changed_since_then": {"broken": {"Si–H": 1}, "made": {"Si–H": 1}}, "neighbours_Å": "H 1.48, H 1.61, H 1.94, Si 2.27", "guest's_Bader_charge_e": 0.28, "cell's_moment_μB": 1.0, "guest's_Hirshfeld_moment_μB": 1.17, "highest_filled_level": {"over_the_film's_valence_edge_eV": 1.12, "share_on_the_guest": 0.59}, "lowest_empty_level": {"over_the_film's_valence_edge_eV": 3.01, "share_on_the_guest": 0.71}, "film's_strain_energy_eV": 3.82, "atoms_within_3.6_Å_of_the_guest_xyz": "H -0.52 0.24 1.36; H 0.74 -1.43 -0.02; H -1.79 -0.50 -0.56; H 1.39 0.27 -1.77; Si 1.20 1.92 0.20; H -0.68 -1.32 -1.73; C 1.12 1.34 -1.63; Si -0.29 -2.18 1.06; C -1.73 -1.20 -1.43; H 2.64 0.10 0.84; H -1.59 -1.84 1.71; C 2.78 1.18 0.91; Si -0.34 1.90 -2.67; N -1.34 2.73 -1.53; H -0.99 2.47 2.23"}, "hops": [{"top_eV": 1.17, "neighbours_at_the_top_Å": "C 1.92, H 1.99, Si 2.12", "next_site_eV": 0.71, "neighbours_there_Å": "C 1.95, H 2.06, N 2.16, Si 2.16", "guest_moves_Å": 2.1, "film's_largest_move_Å": 1.8, "lesser_sites_passed": 2}, {"top_eV": 1.44, "neighbours_at_the_top_Å": "H 1.62, H 1.67, C 2.18, Si 2.31, N 2.41", "next_site_eV": 1.14, "neighbours_there_Å": "H 1.63, H 1.71, C 2.09, Si 2.35, Si 2.41", "guest_moves_Å": 1.5, "film's_largest_move_Å": 1.6, "lesser_sites_passed": 3}, {"top_eV": 1.41, "neighbours_at_the_top_Å": "H 1.53, H 1.57, C 2.48, Si 2.75", "next_site_eV": 0.81, "neighbours_there_Å": "H 1.49, H 1.98, N 2.06, H 2.14, Si 2.19, Si 2.76", "guest_moves_Å": 1.8, "film's_largest_move_Å": 1.2, "lesser_sites_passed": 1}, {"top_eV": 1.53, "neighbours_at_the_top_Å": "H 1.48, H 1.61, H 1.94, Si 2.27", "next_site_eV": 0.79, "neighbours_there_Å": "H 1.50, H 1.83, H 1.93, H 2.15, H 2.17, Si 2.26", "guest_moves_Å": 2.8, "film's_largest_move_Å": 1.1, "lesser_sites_passed": 1}, {"top_eV": 1.44, "neighbours_at_the_top_Å": "H 1.47, H 1.96, H 2.16, Si 2.23", "next_site_eV": 0.72, "neighbours_there_Å": "H 1.49, H 1.68, H 1.73, C 2.27, Si 2.35", "guest_moves_Å": 2.8, "film's_largest_move_Å": 1.6}, {"top_eV": 1.51, "neighbours_at_the_top_Å": "H 1.54, H 1.58", "next_site_eV": 1.28, "neighbours_there_Å": "H 1.48, H 1.78, H 1.84, Si 2.18", "guest_moves_Å": 2.3, "film's_largest_move_Å": 1.7, "lesser_sites_passed": 2}], "film's_bonds_changed_at_the_end": {"made": {"Si–H": 1}}, "lasting_change_in_the_film_eV": 0.0}}, "cell 3": {"search": "11 paths that a learned potential proposed, 198 pulls (13 of them drawing together atoms of the film that had lost a bond) and 21 bands met 132 sites and 36 converged saddles, in 13,116 force calls, of which the last 3,876 gained little or nothing.", "barrier_eV": {"r²SCAN": 1.81, "r²SCAN+rVV10": 1.8, "PBEsol": 1.67, "HSE06": 1.89, "DD-PBE0": 1.99}, "r²SCAN": {"lowest_site": {"film's_bonds_changed": {"broken": {"N–H": 1}}, "neighbours_Å": "H 1.57, N 1.97, H 2.01, N 2.18", "guest's_Bader_charge_e": 0.95, "cell's_moment_μB": 3.0, "guest's_Hirshfeld_moment_μB": 2.53, "highest_filled_level": {"over_the_film's_valence_edge_eV": 0.68, "share_on_the_guest": 0.32}, "lowest_empty_level": {"over_the_film's_valence_edge_eV": 2.65, "share_on_the_guest": 0.72}, "film's_strain_energy_eV": 5.33, "atoms_within_3.6_Å_of_the_guest_xyz": "H -1.02 0.60 -1.03; N -0.55 0.09 1.89; H -0.62 -1.87 0.41; N 1.89 -0.28 -1.05; Si -0.70 -1.59 1.93; H 2.31 0.26 1.77; H 1.76 2.25 0.85; H -0.84 -1.61 -2.69; Si 1.94 0.67 -2.53; C 3.00 -0.52 1.44; Si 2.39 -1.98 -1.37; H -3.33 0.66 0.82; N 1.91 -2.94 -0.02; Si 2.23 -2.22 1.60; Si -0.63 0.94 3.36; Si 3.54 -0.11 -0.27"}, "highest_top": {"distance_from_the_lowest_site_Å": 8.1, "film's_bonds_changed_since_then": {"made": {"N–H": 1}}, "neighbours_Å": "H 1.85, H 1.93, Si 2.44", "guest's_Bader_charge_e": 0.21, "cell's_moment_μB": 3.0, "guest's_Hirshfeld_moment_μB": 2.46, "film's_strain_energy_eV": 0.16, "atoms_within_3.6_Å_of_the_guest_xyz": "H -1.10 0.88 1.21; H 1.76 0.30 0.73; H 0.82 -1.60 -1.31; H 0.71 -0.29 2.12; C -0.84 1.97 1.16; Si 0.60 2.37 -0.02; C 2.10 1.35 0.57; N 0.23 2.04 -1.74; H -0.36 2.15 2.13; H 1.10 -2.95 1.00; C 1.42 -2.32 -1.92; H -3.00 -0.71 -1.27; H -2.09 -0.34 2.66; H -1.11 -3.21 -0.08"}, "hops": [{"top_eV": 1.68, "neighbours_at_the_top_Å": "H 1.60, H 1.83, N 2.11", "next_site_eV": 1.12, "neighbours_there_Å": "H 1.77, H 2.14, N 2.25", "guest_moves_Å": 1.4, "film's_largest_move_Å": 2.2}, {"top_eV": 1.54, "neighbours_at_the_top_Å": "N 2.08", "next_site_eV": 1.32, "neighbours_there_Å": "H 1.70, N 2.19", "guest_moves_Å": 3.3, "film's_largest_move_Å": 0.3, "lesser_sites_passed": 1}, {"top_eV": 1.67, "neighbours_at_the_top_Å": "H 1.66", "next_site_eV": 1.42, "neighbours_there_Å": "H 1.70, H 1.83, H 1.92", "guest_moves_Å": 2.0, "film's_largest_move_Å": 0.3}, {"top_eV": 1.81, "neighbours_at_the_top_Å": "H 1.85, H 1.93, Si 2.44", "next_site_eV": 1.39, "neighbours_there_Å": "H 1.73, N 2.32, N 2.35, Si 2.60", "guest_moves_Å": 4.9, "film's_largest_move_Å": 0.5, "lesser_sites_passed": 2}], "film's_bonds_changed_at_the_end": {"made": {"N–H": 1}}, "lasting_change_in_the_film_eV": 0.0}}, "cell 4": {"search": "6 paths that a learned potential proposed, 230 pulls (40 of them drawing together atoms of the film that had lost a bond) and 16 bands met 139 sites and 31 converged saddles, in 11,705 force calls, of which the last 4,286 gained little or nothing.", "barrier_eV": {"r²SCAN": 2.35, "r²SCAN+rVV10": 2.32, "PBEsol": 1.98, "HSE06": 2.33, "DD-PBE0": 2.42}, "r²SCAN": {"lowest_site": {"film's_bonds_changed": {"broken": {"Si–C": 2}}, "neighbours_Å": "C 2.01, Si 2.23, N 2.26, C 2.26, Si 2.32", "guest's_Bader_charge_e": 0.31, "cell's_moment_μB": 1.0, "guest's_Hirshfeld_moment_μB": 1.36, "highest_filled_level": {"over_the_film's_valence_edge_eV": 0.66, "share_on_the_guest": 0.75}, "lowest_empty_level": {"over_the_film's_valence_edge_eV": 1.78, "share_on_the_guest": 0.33}, "film's_strain_energy_eV": 2.64, "atoms_within_3.6_Å_of_the_guest_xyz": "C 0.97 -1.38 1.10; Si 1.82 -0.43 -1.21; H -0.01 -1.88 1.21; N 1.18 1.37 1.35; C 0.56 0.46 -2.15; Si -1.81 1.44 -0.18; Si 1.56 -0.10 2.33; H 0.64 2.07 1.83; Si 0.45 2.30 -1.99; H -2.17 1.87 1.23; Si 2.37 2.10 0.21; C 3.14 0.56 -0.38; C -1.02 2.98 -1.04"}, "highest_top": {"distance_from_the_lowest_site_Å": 5.9, "film's_bonds_changed_since_then": {"broken": {"Si–H": 1}, "made": {"Si–C": 2}}, "neighbours_Å": "H 1.49, H 1.97, H 2.04, Si 2.10", "guest's_Bader_charge_e": -0.08, "cell's_moment_μB": 1.0, "guest's_Hirshfeld_moment_μB": 1.1, "highest_filled_level": {"over_the_film's_valence_edge_eV": 1.56, "share_on_the_guest": 0.77}, "lowest_empty_level": {"over_the_film's_valence_edge_eV": 3.4, "share_on_the_guest": 0.76}, "film's_strain_energy_eV": 2.62, "atoms_within_3.6_Å_of_the_guest_xyz": "H -0.50 1.23 -0.67; H -0.85 -1.67 0.61; H 1.53 -0.87 1.03; Si 0.31 1.22 1.67; H -0.97 0.02 -1.98; H 1.38 1.79 -0.64; C -1.28 -1.40 1.59; C 1.51 -0.38 2.04; Si -2.28 0.18 1.71; H -2.94 0.56 0.44; N -1.24 1.37 2.42; N 2.39 1.93 -0.52; C -1.69 -0.55 -2.59; H 1.07 0.47 -2.92; Si 0.12 -1.43 2.91; H 3.04 -0.94 -1.04; H -2.61 -2.13 -0.36; N -1.94 -2.81 -0.71; H 0.71 -3.34 0.77; H -2.67 -0.16 -2.34"}, "hops": [{"top_eV": 1.53, "neighbours_at_the_top_Å": "H 1.66, H 1.78, N 2.13, Si 2.16", "next_site_eV": 1.07, "neighbours_there_Å": "C 1.84, H 1.85, H 1.90, N 2.07, Si 2.13", "guest_moves_Å": 3.9, "film's_largest_move_Å": 2.0, "lesser_sites_passed": 3}, {"top_eV": 2.35, "neighbours_at_the_top_Å": "H 1.49, H 1.97, H 2.04, Si 2.10", "next_site_eV": 1.65, "neighbours_there_Å": "H 1.48, H 1.80, H 1.82, H 1.95, Si 2.22", "guest_moves_Å": 3.1, "film's_largest_move_Å": 0.8, "lesser_sites_passed": 1}, {"top_eV": 1.84, "neighbours_at_the_top_Å": "H 1.51, H 1.71, H 1.83, H 2.03, Si 2.24", "next_site_eV": 1.59, "neighbours_there_Å": "H 1.49, H 1.70, H 1.84, Si 2.25", "guest_moves_Å": 0.3, "film's_largest_move_Å": 1.4}, {"top_eV": 2.17, "neighbours_at_the_top_Å": "H 1.56, H 1.68, H 1.78, H 2.01", "next_site_eV": 1.38, "neighbours_there_Å": "H 1.60, H 1.63, N 2.28, N 2.37", "guest_moves_Å": 3.1, "film's_largest_move_Å": 1.1, "lesser_sites_passed": 1}, {"top_eV": 1.59, "neighbours_at_the_top_Å": "H 1.51, H 1.71, H 1.81, Si 2.12, N 2.34", "next_site_eV": 1.06, "neighbours_there_Å": "H 1.53, H 1.73, H 1.78, H 2.05, N 2.39", "guest_moves_Å": 1.9, "film's_largest_move_Å": 0.5, "lesser_sites_passed": 1}], "film's_bonds_changed_at_the_end": {"made": {"Si–C": 2}}, "lasting_change_in_the_film_eV": 0.0}}}, "run_times": ["further relaxations at one charge, in r²SCAN at the searches' cutoff, in our DFT code, 4 runs (141 atoms): 202 to 316 s each on one H200.", "a stretch of the search for hops, in r²SCAN at the searches' cutoff, in our DFT code, 7 runs (141 atoms): 1,027 to 2,490 s each on one H200.", "bands that could complete a lower chain, in r²SCAN at the searches' cutoff, in our DFT code, 3 runs (141 atoms): 108 to 210 s each on one H100.", "single points in r²SCAN, with the search for lower states, in our DFT code, 13 runs (140 to 141 atoms): 44 to 1,444 s each on 8 vCPUs (AMD EPYC, Intel Xeon).", "single points in r²SCAN, then r²SCAN+rVV10, then PBEsol, with the search for lower states, in our DFT code, 12 runs (141 atoms): 197 to 443 s each on 8 vCPUs (AMD EPYC, Intel Xeon).", "single points in HSE06, then DD-PBE0, with the search for lower states, in our DFT code, 12 runs (141 atoms): 30 to 44 s each on one H200.", "relaxations of the film with the guest taken out, in r²SCAN at the searches' cutoff, in our DFT code, 4 runs (140 atoms): 233 to 250 s each on 4 vCPUs (AMD EPYC, Intel Xeon).", "searches for saddles and their ends with a learned potential, and not DFT, 6 runs (141 atoms): 298 to 552 s each on one shared H100.", "saddles from proposed paths, in r²SCAN at the searches' cutoff, in our DFT code, 3 runs (141 atoms): 296 to 1,098 s each on one H200."]}